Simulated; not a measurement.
{"material": "amorphous Si₃N₄", "defect": "In in place of Si", "method": "These results are calculated by density functional theory, in the hybrid HSE06 unless a key names another functional. The film is modelled by 6 periodic cells, with no surface, which were chosen from 32 for a low energy, a wide gap and few dangling bonds. First learned NEP potentials quenched them from the melt at about 20 K/ps and a chosen density, with springs against gas molecules, and the learned PET-MAD-S 1.6 annealed those. r²SCAN then aged each by keeping whichever of over 100 local disturbances lowered it, and r²SCAN+rVV10 relaxed it to zero stress. Plain r²SCAN then relaxed its atoms once more. Each site is a random Si atom of a cell. The film only relaxes about the defect, and isn't melted or annealed with it, so an impurity that was there during growth may be bonded otherwise. Our plane-wave PAW DFT code relaxed each charge at fixed volume and spin, first in r²SCAN (500 eV) from distorted starts and from the neighbouring charges' structures, and then in HSE06 (450 eV) from the best of those, at Γ. Spin–orbit coupling and zero-point motion are left out. Charged cells have Kumagai and Oba's correction, and vertical levels that of Gake et al., both in our own code, with the film's dielectric constants from perturbation theory in r²SCAN, at Γ in one to three of its cells.", "known_error": "In our tests, mostly on vacancies, H and main-group guests in oxides and nitrides, a site's thermodynamic level in HSE06 moved by 0.05 eV in VASP at the same structures (root mean square), by 0.2 in a cell four times as large, and by 0.2 with 60% more starts, which moved a mean of six sites by 0.1. Most hardly moved, and a few by 1 eV or more. Those starts moved HSE06's vertical levels by 0.4 eV, and formation energies in both HSE06 and r²SCAN by 0.2, apart from two sites in Si₃N₄. Where we compared them, HSE06's gaps of such cells lay from about 1.5 eV under measured ones (SiO₂ and AlN) to about 1 over (Nb₂O₅), so whether a level near an edge is in a real film's gap isn't settled.", "check_against_measurements": "We found no measured level of an identified defect in an amorphous nitride. In HSE06, eleven vertical levels in amorphous oxides were 0.9 eV from measured absorption, photoemission and detrapping energies (root mean square), which misses our bar of 0.6, though an absorption also has the attraction that these leave out. The error in a change was 1.2 eV, against 2.1 for predicting none. HSE06's thermodynamic levels in two silicate glasses failed against redox potentials in melts: under 80% of pairs were in order, and changes were worse than predicting none. A melt compensates each charge and these cells don't, and the errors follow the defect's charge, by about 1 eV for each unit.", "definitions": "A level is the Fermi level at which two relaxed charges are equal in energy, whatever barrier lies between them. A vertical level keeps the atoms of its first charge, and has no attraction between electron and hole. Each method's edges are its own highest filled and lowest empty levels of the same cell with nothing added. They can be tail states, and they and the film's own traps can lie on the miscoordinated atoms that a fast quench leaves. U is the level at which a charge gains an electron less that at which it loses one. It is given only at sites where every carrier is on or beside the defect, and the spin on the In changes in both steps with no bond between anions made or broken, so its mean needn't be the difference of the mean levels. A carrier counts as spread if under about half of it lies in a sphere of 15 atoms' volume. So small a cell can't hold a shallow, hydrogen-like state. A state with no unpaired electron is spin-restricted. Each method has its own state of each charge, which is the lowest that it found, except that one with a spread carrier has to be 0.7 eV lower to count, and one with a carrier trapped elsewhere 0.5 eV. Charges that weren't tried can be lower, as the film itself can trap further carriers. A bond is any contact within 0.45 Å of the covalent radii's sum that no third atom bridges at over 80°. Formation energies have the Fermi level at the method's own valence edge, and exchange atoms with tetragonal In and Si. They leave out what the glass itself gained, where undoing the defect shows a gain. If the In held all the change, its formal valence would be the charge plus 4. An atom's spin or share is that in its Voronoi cell.", "charges_tried": ["0", "−1", "−2", "−3"], "site": "3 of 6", "place_angstrom": [5.66, 2.2, 0.15], "bonds_of_the_Si_that_was_there_in_r2scan": "N at 1.63, N at 1.74, N at 1.82, N at 1.93 Å", "the_host_cells_atoms_by_number_of_bonds_in_r2scan": {"N": {"2": 2, "3": 58, "4": 4}, "Si": {"4": 46, "5": 2}}, "structure_before_relaxing_made_from_the_r2scan_host": {"lattice_angstrom": [[10.363, -0.041, -0.136], [-0.044, 10.863, -0.003], [-0.137, -0.004, 10.615]], "positions_angstrom": {"N1": [3.04, 2.51, 8.43], "N2": [-0.09, 9.05, 1.24], "N3": [1.96, 9.87, 6.26], "N4": [-0.07, 11.38, 4.75], "N5": [0.28, 3.41, 8.57], "N6": [6.81, 1.57, 6.49], "N7": [0.49, 6.35, 8.91], "N8": [5.92, 7.85, 3.99], "N9": [4.31, 0.57, 6.84], "N10": [3.05, 3.86, 4.14], "N11": [4.93, 1.54, 4.39], "N12": [10.06, 4.34, 0.41], "N13": [9.51, 6.53, 1.94], "N14": [2.11, 1.58, 4.83], "N15": [7.26, 5.48, 0.38], "N16": [8.99, 7.84, 4.51], "N17": [4.69, 0.67, 9.92], "N18": [4.78, 9.0, 10.05], "N19": [0.64, 0.8, 7.42], "N20": [9.69, 5.72, 6.24], "N21": [2.15, 7.24, 5.91], "N22": [6.83, 2.34, 9.8], "N23": [4.6, 6.34, 0.4], "N24": [0.63, 3.12, 2.92], "N25": [9.13, 1.8, 0.97], "N26": [2.05, 4.66, 6.71], "N27": [8.69, 7.51, 9.84], "N28": [7.23, 5.23, 6.66], "N29": [8.1, 3.93, 2.38], "N30": [4.66, 8.51, 6.81], "N31": [4.69, 3.41, 6.43], "N32": [3.4, 6.92, 8.5], "N33": [0.88, 5.75, 4.14], "N34": [4.54, 5.79, 5.53], "N35": [4.69, 3.61, 0.44], "N36": [1.81, 2.39, 0.62], "N37": [10.05, 8.76, 7.19], "N38": [7.55, 8.2, 1.79], "N39": [2.55, 10.18, 0.77], "N40": [6.65, 3.65, 4.76], "N41": [8.69, -0.62, 2.88], "N42": [6.31, 1.79, 1.8], "N43": [3.6, 1.41, 2.37], "N44": [8.1, 1.71, 3.92], "N45": [7.56, 7.81, 6.54], "N46": [8.73, 0.95, 8.56], "N47": [0.87, 8.62, 3.64], "N48": [9.04, 2.95, 6.47], "N49": [3.75, 7.38, 2.89], "N50": [0.96, 0.48, 2.42], "N51": [7.62, 5.99, 4.08], "N52": [3.59, 9.48, 4.52], "N53": [2.67, 10.45, 8.66], "N54": [5.63, 10.14, 2.57], "N55": [8.56, 5.0, 8.76], "N56": [6.17, 7.05, 8.76], "N57": [2.23, 7.42, 0.35], "N58": [7.39, 10.55, 0.2], "N59": [5.56, 5.2, 2.7], "N60": [2.22, 4.71, 9.71], "N61": [8.18, 10.38, 5.86], "N62": [0.71, 9.08, 9.41], "N63": [2.53, 4.99, 1.76], "N64": [6.62, 9.94, 8.14], "Si65": [9.86, 1.98, 7.73], "Si66": [3.51, 10.14, 10.1], "Si67": [7.54, 6.21, 9.46], "Si68": [3.42, 2.16, 3.93], "Si69": [7.61, 0.29, 7.33], "Si70": [-0.07, 7.1, 3.56], "Si71": [3.61, 1.02, 8.36], "Si72": [1.25, 0.56, 5.87], "Si73": [4.93, 6.43, 3.76], "Si74": [6.28, 8.32, 7.52], "Si75": [5.98, 10.22, 9.72], "Si76": [1.0, 5.84, 5.91], "Si77": [5.22, 0.94, 2.8], "Si78": [3.81, 9.92, 6.21], "Si79": [7.52, 7.58, 3.44], "Si80": [2.05, 8.69, 4.9], "Si81": [8.7, 0.21, 4.36], "Si82": [7.75, 2.52, 5.39], "Si83": [1.98, 3.71, 8.28], "Si84": [2.07, 6.41, 9.5], "Si85": [8.74, 4.54, 7.14], "Si86": [10.15, 4.77, 9.37], "Si87": [2.92, 3.82, 0.46], "Si88": [9.01, 7.86, 0.9], "Si89": [2.27, 0.89, 1.43], "Si90": [0.0, 9.91, 2.71], "Si91": [6.99, 4.6, 3.44], "Si92": [5.61, 5.08, 0.93], "Si93": [0.8, 1.6, 3.7], "Si94": [5.21, 1.77, 6.05], "Si95": [1.71, 4.5, 3.22], "Si96": [7.26, 9.9, 1.81], "Si97": [1.07, 9.98, 7.97], "Si98": [3.63, 7.11, 6.8], "Si99": [0.2, 2.86, 1.2], "Si100": [5.88, 4.57, 6.0], "Si101": [3.42, 4.32, 5.73], "Si102": [7.94, 2.22, 2.23], "Si103": [3.22, 6.58, 1.46], "Si104": [8.75, 5.05, 1.27], "Si105": [8.83, 8.81, 6.04], "Si106": [4.71, 7.31, 9.63], "Si107": [1.38, 8.93, 0.37], "Si108": [10.0, 7.84, 8.69], "Si109": [8.15, 6.4, 5.68], "Si110": [8.03, 1.26, 10.16], "Si111": [4.7, 8.87, 3.36], "In112": [5.66, 2.2, 0.15]}}, "gap_in_hse06_ev": 4.19, "gap_in_r2scan_ev": 3.3, "levels": [{"charges": "0/−1", "above_valence_edge_in_hse06_ev": 1.5, "below_conduction_edge_in_hse06_ev": 2.69, "above_valence_edge_in_r2scan_ev": 1.04, "notes_on_hse06": ["Here the spin changes on the atoms beside the In, and hardly on the In itself."]}, {"charges": "−1/−2", "above_valence_edge_in_hse06_ev": 3.59, "below_conduction_edge_in_hse06_ev": 0.6, "above_valence_edge_in_r2scan_ev": 2.84}, {"charges": "−2/−3", "above_valence_edge_in_hse06_ev": 2.99, "below_conduction_edge_in_hse06_ev": 1.19, "above_valence_edge_in_r2scan_ev": 2.38}, {"charges": "−1/−3", "above_valence_edge_in_hse06_ev": 3.29, "below_conduction_edge_in_hse06_ev": 0.89, "above_valence_edge_in_r2scan_ev": 2.61}], "vertical_levels": [{"from_charge": "0", "to_charge": "−1", "above_valence_edge_in_hse06_ev": 2.96, "below_conduction_edge_in_hse06_ev": 1.23}, {"from_charge": "−2", "to_charge": "−1", "above_valence_edge_in_hse06_ev": 1.98, "below_conduction_edge_in_hse06_ev": 2.2}, {"from_charge": "−2", "to_charge": "−3", "above_valence_edge_in_hse06_ev": 4.41, "below_conduction_edge_in_hse06_ev": -0.23, "notes_on_hse06": ["Here it lies within the conduction band."]}, {"from_charge": "−3", "to_charge": "−2", "above_valence_edge_in_hse06_ev": 1.65, "below_conduction_edge_in_hse06_ev": 2.53}], "u_by_charge_in_hse06_ev": {"−2": -0.59}, "states_in_hse06": [{"charge": "0", "unpaired_electrons": 1, "carriers": "on or beside the defect", "lowest_of_the_charges_tried_at_fermi_levels": "below 1.50 eV", "formation_energy_in_r2scan_ev": 3.85, "bonds_of_the_added_In": "N at 1.98, N at 2.04, N at 2.10, N at 2.20 Å", "atoms_with_most_spin": [{"atom": "N22", "spin": 0.84, "from_the_added_atom_angstrom": 2.0, "bonds": "Si at 1.70, In at 2.04 Å"}], "other_minima": [{"uncorrected_energy_over_this_in_hse06_ev": 0.35, "unpaired_electrons": 1}, {"uncorrected_energy_over_this_in_hse06_ev": 1.39, "unpaired_electrons": 1, "carriers": "some trapped elsewhere in the film"}], "unpaired_electrons_tried_in_either_method": [1], "starts": {"HSE06": 3, "r²SCAN": 12}, "largest_force_ev_per_angstrom": 0.029, "relaxed_positions_of_atoms_that_moved_over_0.15_angstrom": {"N4": [0.0, 11.22, 4.63], "N17": [4.71, 0.54, 9.63], "N22": [7.27, 2.53, 9.75], "N35": [4.56, 3.88, 0.53], "N42": [6.48, 1.68, 1.91], "N44": [8.26, 1.77, 3.99], "Si110": [8.18, 1.17, 10.2], "In112": [5.57, 2.26, -0.01]}}, {"charge": "−1", "unpaired_electrons": 0, "lowest_of_the_charges_tried_at_fermi_levels": "above 1.50 eV and below 3.29 eV", "formation_energy_in_r2scan_ev": 4.88, "correction_included_in_hse06_ev": -0.02, "bonds_of_the_added_In": "N at 1.98, N at 2.05, N at 2.12, N at 2.23 Å", "unpaired_electrons_tried_in_either_method": [0], "starts": {"HSE06": 1, "r²SCAN": 10}, "largest_force_ev_per_angstrom": 0.017, "relaxed_positions_of_atoms_that_moved_over_0.15_angstrom": {"N4": [0.0, 11.16, 4.57], "N17": [4.47, 0.56, 9.79], "N19": [0.7, 0.81, 7.28], "N22": [6.78, 1.31, 9.24], "N23": [4.6, 6.5, 0.47], "N35": [4.6, 3.89, 0.48], "N44": [8.28, 1.76, 3.95], "N46": [9.01, 0.84, 8.6], "N53": [2.6, 10.35, 8.54], "N58": [7.42, 10.4, 0.24], "Si66": [3.45, 10.04, 9.99], "Si69": [7.52, 0.46, 7.57], "Si72": [1.29, 0.47, 5.75], "Si75": [5.97, 10.43, 9.63], "Si110": [8.19, 0.94, 10.16], "In112": [5.6, 2.3, -0.15]}}, {"charge": "−2", "unpaired_electrons": 1, "carriers": "on or beside the defect", "formation_energy_in_r2scan_ev": 7.72, "correction_included_in_hse06_ev": 0.31, "bonds_of_the_added_In": "N at 2.13, N at 2.16, N at 2.41, N at 2.54 Å", "atoms_with_most_spin": [{"atom": "In112", "spin": 0.49}, {"atom": "N35", "spin": 0.11, "from_the_added_atom_angstrom": 2.1, "bonds": "Si at 1.72, Si at 1.72, In at 2.13 Å"}, {"atom": "N22", "spin": 0.1, "from_the_added_atom_angstrom": 2.2, "bonds": "Si at 1.75, Si at 1.89, Si at 1.89, In at 2.16 Å"}], "other_minima": [{"uncorrected_energy_over_this_in_hse06_ev": -0.35, "unpaired_electrons": 1, "carriers": "some trapped elsewhere in the film"}], "unpaired_electrons_tried_in_either_method": [1], "starts": {"HSE06": 2, "r²SCAN": 15}, "largest_force_ev_per_angstrom": 0.032, "relaxed_positions_of_atoms_that_moved_over_0.15_angstrom": {"N4": [0.04, 11.06, 4.54], "N17": [4.45, 0.6, 9.76], "N19": [0.68, 0.8, 7.26], "N22": [6.73, 1.33, 9.17], "N35": [4.65, 3.73, 0.54], "N42": [6.56, 1.57, 1.94], "N44": [8.47, 1.82, 3.99], "N46": [9.01, 0.89, 8.65], "N53": [2.56, 10.35, 8.55], "Si69": [7.49, 0.52, 7.64], "Si71": [3.51, 0.92, 8.31], "Si72": [1.29, 0.45, 5.75], "Si75": [5.93, 10.53, 9.64], "Si110": [8.12, 1.02, 10.18], "In112": [5.45, 2.95, -1.28]}}, {"charge": "−3", "unpaired_electrons": 0, "carriers": "on or beside the defect", "lowest_of_the_charges_tried_at_fermi_levels": "above 3.29 eV", "formation_energy_in_r2scan_ev": 10.1, "correction_included_in_hse06_ev": 0.83, "bonds_of_the_added_In": "N at 2.25, N at 2.27, N at 2.49, Si at 2.97 Å", "other_minima": [{"uncorrected_energy_over_this_in_hse06_ev": 0.18, "unpaired_electrons": 2, "carriers": "some trapped elsewhere in the film"}], "unpaired_electrons_tried_in_either_method": [0, 2], "starts": {"HSE06": 3, "r²SCAN": 33}, "largest_force_ev_per_angstrom": 0.018, "relaxed_positions_of_atoms_that_moved_over_0.15_angstrom": {"N4": [0.08, 11.11, 4.56], "N17": [4.46, 0.57, 9.8], "N19": [0.69, 0.82, 7.27], "N22": [6.71, 1.4, 9.17], "N31": [4.57, 3.25, 6.22], "N42": [6.7, 1.24, 2.04], "N44": [8.48, 1.85, 4.03], "N46": [9.0, 0.91, 8.65], "N53": [2.55, 10.4, 8.57], "N54": [5.47, 10.01, 2.49], "Si66": [3.46, 10.05, 9.99], "Si69": [7.46, 0.55, 7.68], "Si72": [1.33, 0.48, 5.76], "Si75": [5.93, 10.55, 9.65], "Si94": [5.18, 1.68, 5.93], "Si96": [7.18, 10.12, 1.85], "Si100": [5.89, 4.43, 6.29], "Si102": [8.06, 2.16, 2.32], "Si110": [8.1, 1.04, 10.17], "In112": [5.61, 3.31, -1.61]}}]}